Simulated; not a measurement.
{"material": "amorphous SiO₂/largely crystalline HfO₂ with an oxide layer of 75% V and 25% Zr", "family": "dipole layers between amorphous silica and largely crystalline hafnia", "design": {"dopant": "Zr", "codopant": "V", "share": 75}, "added_cations_1e14_per_cm2": {"V": 5.44, "Zr": 1.81}, "method": "Learned potentials made this structure. NEP89 quenched the two films, and PET-MAD relaxed them, and then, with every mass set to 25 u, melted the middle of the stack at 5000 K, held it at 3200 K for 4.5 ps, cooled it to 1400 K in 9 ps and then to 100 K, and relaxed it. r²SCAN at 500 eV (PAW, Γ point, dipole correction) then relaxed it for up to 12 steps, towards 0.12 eV/Å. Atoms tagged 0 stayed where the potentials put them, and those tagged 2 moved as one body. The undoped stacks' and crystalline oxides' values were calculated beforehand in the DFT code, with the same PAW files. A threshold shift is the vacuum step of a blank, which is the same stack with a layer of HfO₂, less this stack's.", "check_against_measurements": "This method missed its check: for six elements, differences between mean shifts were 0.32 V off, where 0.25 was allowed and predicting no change gives 0.44. That supports a large change's direction, and not its size. The other quantities are unchecked. No measured shift was compared for V. No measured shift was compared for Zr.", "limits": "There is no silicon channel, gate metal or fixed charge, and the layer was put at the interface by hand. The potentials have no explicit long-range electrostatics. PET-MAD's energies favour large dipoles more than r²SCAN's do, so it probably exaggerates differences between layers. The slab's free faces can set its gap. The melt's height is fixed by an assumed volume for each oxide, which the added thickness mostly repeats.", "note": "This is one small glass. Its step scatters from glass to glass by 0.6 to 1.2 V, depending on the layer, so only the mean of many is a prediction. A state's shares are as the DFT code divides it among the atoms, and another division would give other shares.", "zero_of_the_shifts": "The blank only adds HfO₂ to HfO₂, which should shift nothing, yet its vacuum step lies 0.26 ± 0.05 V from that of the stack with no layer, for an unknown cause. So the zero of these shifts is unsure by about that much, and those from the blank were mostly more negative than the measured ones. This layer's mean shift is negative from the blank and positive from the stack with no layer, so the calculation doesn't show which way it moves a threshold.", "threshold_shift_of_all_cells_V": {"mean": -0.141, "standard_error": 0.065, "cells": 125, "mean_from_the_stack_with_no_layer": 0.126}, "r2SCAN": {"vacuum_step_hafnia_less_silica_eV": -1.998, "slab_gap_eV": 2.386, "highest_filled_state_shares": {"O": 0.94, "Si": 0.0, "Hf": 0.06, "V": 0.0, "Zr": 0.0}, "lowest_empty_state_shares": {"O": 0.27, "Si": 0.01, "Hf": 0.01, "V": 0.71, "Zr": 0.01}, "threshold_shift_V": 0.633, "largest_force_left_eV_per_angstrom": 0.951, "dopants": {"V": {"effective_coordination_number": 3.93, "oxygen_bond_angstrom": 1.721, "share_of_its_oxygens_on_Si": 0.33, "share_of_its_oxygens_on_Hf": 0.29}, "Zr": {"effective_coordination_number": 5.3, "oxygen_bond_angstrom": 2.077, "share_of_its_oxygens_on_Si": 0.27, "share_of_its_oxygens_on_Hf": 0.36}}, "Si_O_Si_bridges": 40, "oxygens_on_one_Si": 16, "O_O_bonds": 0}, "structure_from_the_learned_potentials": {"cell_angstrom": [10.5, 10.5, 30.0], "elements": "O O O O O Si Si O Si Si Si Si O O O O O O Si O O O Si O Si Si O Si Si O O O O O O Si O O O O Si O O O O Si Si Si O O O Si Si Si O O O O O O O Si O O O Si O O Si Si O O Hf O O O Hf Hf O O O O Hf O O Hf O O Hf O Hf O O O Hf O O O O O Hf Hf O O O O O O O Hf O O O O O O O Hf Hf Hf Hf O O O O O Hf O O Hf Hf O O Hf Hf O O Hf Hf O Hf Hf O O O O O V V O V O O O O Zr O O O O O O V O Zr O O V O O V", "tags": "000111011101001011000011101100111010001100010100101011000010011110001111122112112121112111222211122221122222211211121122211122222212112112111221111111111111111111111111111", "positions_angstrom": [[0.65, 7.372, 8.715], [7.923, 1.244, 8.944], [8.606, 9.774, 5.931], [3.542, 2.844, 10.37], [3.833, 7.451, 10.347], [7.654, 7.065, 10.044], [7.054, 9.508, 6.373], [5.42, 0.3, 9.885], [7.8, 2.848, 9.285], [5.035, 7.91, 11.323], [3.577, 5.791, 7.306], [1.655, 10.229, 14.589], [9.646, 9.429, 8.238], [1.666, 3.479, 5.379], [9.022, 7.873, 10.239], [0.365, 2.667, 7.477], [1.454, 3.498, 12.617], [10.316, 5.116, 11.202], [6.63, 6.561, 7.109], [2.725, 1.775, 7.0], [2.504, 6.864, 6.706], [7.392, 6.573, 8.553], [0.87, 2.016, 12.843], [0.609, 1.305, 11.409], [7.702, 4.397, 14.333], [6.426, 0.661, 8.681], [4.964, 1.525, 12.071], [8.804, 4.631, 11.368], [10.016, 9.482, 6.67], [9.395, 3.806, 5.606], [8.756, 3.269, 10.505], [7.721, 5.706, 10.888], [4.529, 2.167, 15.226], [0.58, 0.2, 6.487], [7.215, 9.254, 20.294], [1.262, 1.297, 7.49], [8.175, 3.65, 7.919], [7.003, 2.709, 5.68], [6.289, 3.03, 9.908], [4.734, 5.086, 10.616], [0.353, 3.848, 6.33], [1.536, 0.612, 8.918], [5.041, 6.431, 7.397], [2.935, 0.125, 10.995], [3.737, 4.37, 6.56], [8.72, 8.268, 16.818], [5.783, 1.675, 5.989], [3.136, 2.977, 5.995], [8.405, 4.458, 12.91], [4.432, 2.27, 5.262], [6.254, 0.576, 13.951], [7.929, 3.869, 6.332], [3.363, 5.885, 10.239], [1.425, 0.246, 10.478], [6.676, 9.743, 7.946], [6.801, 7.912, 6.204], [5.627, 1.62, 7.623], [6.175, 0.134, 5.547], [4.835, 9.348, 12.004], [0.434, 5.36, 6.947], [0.163, 8.031, 6.254], [10.255, 8.516, 9.436], [0.636, 9.33, 10.51], [6.44, 7.961, 10.565], [9.704, 8.926, 17.979], [0.928, 6.899, 7.16], [2.892, 5.455, 8.737], [7.207, 5.324, 6.222], [4.52, 0.235, 11.221], [1.065, 5.029, 12.227], [2.279, 5.666, 11.392], [0.601, 5.828, 13.539], [1.593, 4.98, 20.672], [1.597, 0.058, 22.725], [10.341, 8.163, 24.736], [1.566, 6.277, 19.077], [2.251, 9.971, 17.356], [3.344, 1.474, 23.209], [8.72, 6.719, 19.239], [10.409, 4.03, 20.593], [6.846, 0.105, 24.68], [5.18, 8.017, 15.237], [10.342, 6.723, 23.212], [8.376, 3.918, 18.859], [5.194, 6.17, 19.058], [8.683, 0.064, 20.664], [5.093, 7.838, 22.922], [3.858, 8.725, 17.525], [1.412, 0.076, 20.532], [3.359, 6.526, 21.048], [5.094, 9.311, 24.31], [8.604, 5.309, 22.726], [3.343, 0.105, 24.682], [8.59, 7.835, 22.924], [3.437, 7.326, 19.041], [3.329, 0.677, 20.938], [1.615, 7.978, 16.592], [6.84, 8.164, 24.738], [5.093, 2.589, 22.918], [6.845, 5.354, 24.681], [5.094, 4.06, 24.309], [0.064, 7.641, 19.464], [3.019, 9.792, 15.338], [10.346, 5.354, 24.686], [3.344, 5.356, 24.683], [3.344, 8.165, 24.736], [8.604, 0.058, 22.726], [1.596, 5.308, 22.726], [10.346, 0.103, 24.683], [0.707, 7.315, 14.807], [8.454, 1.675, 16.08], [8.594, 2.586, 22.923], [5.374, 1.111, 18.988], [10.264, 9.23, 20.667], [1.974, 8.884, 19.333], [1.593, 7.836, 22.925], [3.255, 1.263, 17.467], [4.969, 5.008, 20.694], [3.342, 6.725, 23.211], [6.841, 6.725, 23.212], [1.594, 9.31, 24.311], [10.43, 6.516, 21.128], [3.552, 6.277, 17.101], [8.495, 9.684, 15.972], [5.098, 0.062, 22.725], [10.345, 2.913, 24.733], [8.594, 9.309, 24.311], [6.842, 2.915, 24.735], [1.596, 2.586, 22.922], [1.596, 4.059, 24.31], [8.67, 5.033, 20.473], [3.346, 2.914, 24.735], [10.365, 1.242, 21.12], [6.732, 7.549, 19.356], [6.843, 1.476, 23.21], [4.86, 8.608, 19.888], [0.889, 0.554, 18.587], [8.597, 4.06, 24.31], [5.224, 10.433, 20.576], [6.916, 1.227, 21.065], [7.032, 2.56, 19.168], [10.345, 1.473, 23.209], [5.095, 5.31, 22.724], [5.773, 0.254, 16.669], [5.125, 6.864, 12.602], [0.75, 0.03, 15.961], [7.238, 8.126, 13.797], [3.376, 7.548, 16.074], [4.899, 1.595, 17.229], [10.052, 2.177, 13.815], [6.017, 7.064, 14.055], [2.772, 6.923, 14.63], [8.9, 4.345, 15.435], [3.312, 3.958, 20.437], [6.915, 3.003, 14.419], [6.585, 9.714, 15.212], [9.503, 7.226, 15.892], [6.612, 3.858, 20.644], [5.801, 3.032, 17.564], [0.867, 9.02, 13.848], [4.952, 3.67, 12.877], [6.849, 6.432, 21.078], [9.591, 2.727, 15.449], [0.232, 2.511, 16.6], [9.733, 0.574, 17.316], [1.868, 1.046, 13.682], [8.472, 1.034, 18.872], [4.895, 3.36, 11.012], [7.234, 7.937, 17.365], [6.675, 5.595, 14.685], [5.436, 2.249, 13.844]]}, "structure_after_r2SCAN": {"cell_angstrom": [10.5, 10.5, 30.0], "elements": "O O O O O Si Si O Si Si Si Si O O O O O O Si O O O Si O Si Si O Si Si O O O O O O Si O O O O Si O O O O Si Si Si O O O Si Si Si O O O O O O O Si O O O Si O O Si Si O O Hf O O O Hf Hf O O O O Hf O O Hf O O Hf O Hf O O O Hf O O O O O Hf Hf O O O O O O O Hf O O O O O O O Hf Hf Hf Hf O O O O O Hf O O Hf Hf O O Hf Hf O O Hf Hf O Hf Hf O O O O O V V O V O O O O Zr O O O O O O V O Zr O O V O O V", "tags": "000111011101001011000011101100111010001100010100101011000010011110001111122112112121112111222211122221122222211211121122211122222212112112111221111111111111111111111111111", "positions_angstrom": [[0.65, 7.372, 8.715], [7.923, 1.244, 8.944], [8.606, 9.774, 5.931], [3.807, 2.854, 10.67], [3.83, 7.431, 10.464], [7.721, 6.994, 10.053], [7.054, 9.508, 6.373], [5.519, 0.341, 9.97], [7.924, 2.832, 9.278], [5.103, 7.822, 11.392], [3.577, 5.791, 7.306], [2.168, 10.145, 14.719], [9.646, 9.429, 8.238], [1.666, 3.479, 5.379], [9.044, 7.876, 10.243], [0.365, 2.667, 7.477], [1.548, 3.38, 12.777], [10.548, 5.076, 11.265], [6.63, 6.561, 7.109], [2.725, 1.775, 7.0], [2.504, 6.864, 6.706], [7.392, 6.573, 8.553], [1.089, 1.854, 12.978], [0.776, 1.196, 11.534], [8.042, 4.244, 14.33], [6.426, 0.661, 8.681], [4.995, 1.28, 12.364], [9.037, 4.556, 11.345], [10.016, 9.482, 6.67], [9.395, 3.806, 5.606], [8.987, 3.239, 10.41], [7.938, 5.638, 10.894], [4.768, 2.076, 14.992], [0.58, 0.2, 6.487], [7.951, 8.995, 20.564], [1.262, 1.297, 7.49], [8.175, 3.65, 7.919], [7.003, 2.709, 5.68], [6.452, 3.058, 9.918], [4.95, 5.219, 10.418], [0.353, 3.848, 6.33], [1.536, 0.612, 8.918], [5.041, 6.431, 7.397], [3.042, 0.062, 10.924], [3.737, 4.37, 6.56], [9.336, 8.137, 16.987], [5.783, 1.675, 5.989], [3.136, 2.977, 5.995], [8.694, 4.237, 12.875], [4.432, 2.27, 5.262], [6.834, 0.504, 13.969], [7.929, 3.869, 6.332], [3.463, 5.857, 10.21], [1.516, 0.2, 10.476], [6.676, 9.743, 7.946], [6.801, 7.912, 6.204], [5.627, 1.62, 7.623], [6.175, 0.134, 5.547], [4.908, 9.267, 12.034], [0.434, 5.36, 6.947], [0.163, 8.031, 6.254], [10.267, 8.522, 9.434], [0.687, 9.309, 10.499], [6.486, 7.841, 10.602], [10.353, 8.75, 18.148], [0.928, 6.899, 7.16], [2.892, 5.455, 8.737], [7.207, 5.324, 6.222], [4.601, 0.177, 11.286], [1.292, 4.906, 12.285], [2.553, 5.405, 11.436], [0.995, 5.8, 13.581], [2.365, 4.784, 20.86], [2.374, -0.205, 22.934], [11.118, 7.9, 24.944], [2.324, 6.09, 19.264], [2.877, 9.818, 17.471], [4.121, 1.211, 23.418], [9.472, 6.48, 19.448], [11.186, 3.821, 20.815], [7.622, -0.159, 24.889], [5.73, 7.938, 15.337], [11.119, 6.46, 23.421], [9.146, 3.672, 19.086], [5.92, 5.955, 19.246], [9.436, -0.18, 20.871], [5.869, 7.574, 23.13], [4.489, 8.561, 17.65], [2.158, -0.135, 20.682], [4.113, 6.296, 21.246], [5.87, 9.048, 24.519], [9.381, 5.046, 22.935], [4.12, -0.158, 24.89], [9.367, 7.572, 23.133], [4.174, 7.131, 19.18], [4.111, 0.404, 21.119], [2.249, 7.816, 16.746], [7.616, 7.9, 24.947], [5.87, 2.326, 23.127], [7.622, 5.09, 24.89], [5.87, 3.797, 24.518], [0.793, 7.44, 19.62], [3.557, 9.758, 15.455], [11.123, 5.091, 24.894], [4.12, 5.092, 24.892], [4.121, 7.902, 24.945], [9.381, -0.206, 22.935], [2.372, 5.044, 22.935], [11.122, -0.16, 24.892], [1.306, 7.174, 14.918], [8.848, 1.534, 16.398], [9.371, 2.323, 23.132], [6.24, 0.674, 19.171], [11.02, 9.004, 20.851], [2.694, 8.696, 19.49], [2.37, 7.573, 23.134], [3.906, 1.106, 17.762], [5.708, 4.799, 20.891], [4.119, 6.462, 23.419], [7.618, 6.461, 23.421], [2.371, 9.047, 24.52], [11.207, 6.31, 21.315], [4.243, 6.097, 17.243], [9.031, 9.554, 16.172], [5.875, -0.202, 22.934], [11.122, 2.65, 24.942], [9.371, 9.046, 24.52], [7.619, 2.652, 24.943], [2.373, 2.323, 23.13], [2.373, 3.796, 24.519], [9.45, 4.817, 20.691], [4.123, 2.651, 24.944], [11.114, 1.0, 21.326], [7.474, 7.308, 19.567], [7.62, 1.213, 23.419], [5.598, 8.368, 20.048], [1.53, 0.359, 18.75], [9.374, 3.796, 24.519], [6.007, 10.115, 20.85], [7.668, 0.986, 21.283], [7.782, 2.359, 19.397], [11.122, 1.21, 23.418], [5.872, 5.047, 22.933], [6.219, 0.194, 16.585], [5.338, 6.833, 12.704], [1.308, -0.125, 16.135], [7.624, 8.095, 13.696], [3.981, 7.368, 16.232], [5.574, 1.317, 17.681], [10.282, 1.891, 13.99], [6.423, 7.02, 14.031], [3.352, 6.74, 14.784], [9.295, 4.22, 15.402], [4.066, 3.734, 20.64], [7.209, 2.924, 14.588], [7.189, 9.655, 15.191], [10.117, 7.137, 16.015], [7.34, 3.619, 20.865], [6.428, 2.801, 17.897], [1.438, 8.885, 14.004], [5.589, 3.632, 12.717], [7.611, 6.179, 21.285], [9.895, 2.572, 15.58], [0.65, 2.382, 16.63], [10.338, 0.45, 17.468], [2.18, 0.95, 13.778], [9.183, 0.815, 19.114], [5.176, 3.578, 11.022], [7.909, 7.723, 17.618], [7.128, 5.562, 14.614], [5.792, 2.067, 13.785]]}, "run_times": ["melt and quench of 2 cells with the learned potential PET-MAD, 64 runs (171 atoms): 2,370 to 6,006 s each on 4 vCPUs (AMD EPYC, Intel Xeon).", "r²SCAN relaxation, 128 runs (171 atoms): 114 to 1,258 s each on 16 vCPUs (AMD EPYC, Intel Xeon).", "HSE06 single point, 3 runs (171 atoms): 1,173 to 1,382 s each on 16 vCPUs (Intel Xeon)."]}